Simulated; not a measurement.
{"formula": "C7H10ClN3O3S", "space_group": "P-1", "property": "Bader charges", "method": {"name": "r²SCAN+rVV10, with Bader's analysis of the density", "program": "our DFT code", "known_error": "In our tests on over 100 crystals, our DFT code's and VASP's mean charges of an element differed by 0.01 e in the median, and by about 0.3 e at most, in perchlorates, where our DFT code's match a calculation with all the electrons."}, "notes": ["Sites are numbered by element in the order of the structure's list, and are given only where an element's atoms differ by 0.05 e or more.", "A Bader charge is not an oxidation state: in a salt it's usually smaller, and in an alloy it also counts how the atoms share the space.", "Our own script averages the atoms' charges, and gives any maximum of the density on a bond between two like atoms of a non-metal or metalloid to those atoms.", "The remaining notes are on the crystal's structure and ground state.", "In a crystal of molecules, the gap in r²SCAN+rVV10 was typically 35 to 45% narrower than by G₀W₀ in our tests."], "values": {"mean_charges_e": {"C": 0.25, "H": 0.33, "O": -1.41, "N": -1.33, "S": 3.41, "Cl": -0.24}, "charges_of_unlike_sites_e": {"C1": 1.85, "C2": 0.02, "C3": 0.07, "C4": -0.01, "C5": -0.16, "C6": -0.01, "C7": -0.02, "H1": 0.5, "H2": 0.51, "H3": 0.08, "H4": 0.5, "H5": 0.5, "H6": 0.08, "H7": 0.5, "H8": 0.5, "H9": 0.07, "H10": 0.08}, "mean_basin_volumes_Å3": {"C": 9.7, "H": 4.2, "O": 17.0, "N": 16.7, "S": 5.1, "Cl": 28.1}}, "structure": {"cell": {"a": 7.046, "b": 7.288, "c": 11.307, "alpha": 79.75, "beta": 83.71, "gamma": 64.8}, "sites": [["C", "2i", 0.0327, 0.2668, 0.3869], ["C", "2i", 0.2172, 0.0853, 0.0517], ["C", "2i", 0.2339, 0.1433, 0.9285], ["C", "2i", 0.2518, 0.884, 0.0965], ["C", "2i", 0.2918, -0.0001, 0.8494], ["C", "2i", 0.3054, 0.7409, 0.0186], ["C", "2i", 0.3278, 0.7981, 0.896], ["H", "2i", 0.0395, 0.9844, 0.3834], ["H", "2i", 0.0747, 0.5288, 0.3742], ["H", "2i", 0.1747, 0.1991, 0.1113], ["H", "2i", 0.2498, 0.4855, 0.6142], ["H", "2i", 0.2607, 0.7211, 0.6071], ["H", "2i", 0.2352, 0.8403, 0.1924], ["H", "2i", 0.2847, -0.0093, 0.3763], ["H", "2i", 0.3059, 0.3004, 0.372], ["H", "2i", 0.3281, 0.5847, 0.0528], ["H", "2i", 0.3707, 0.6874, 0.8344], ["O", "2i", 0.0854, 0.1845, 0.6558], ["O", "2i", 0.402, 0.8715, 0.643], ["O", "2i", 0.4293, 0.1864, 0.6615], ["N", "2i", 0.1259, 0.066, 0.3832], ["N", "2i", 0.1472, 0.374, 0.3787], ["N", "2i", 0.176, 0.641, 0.599], ["S", "2i", 0.304, 0.0671, 0.6903], ["Cl", "2i", 0.1751, 0.3989, 0.8767]], "relaxed_in": "r²SCAN+rVV10", "starting_structure": "a measured one from the Crystallography Open Database"}, "ground_state": {"method": "r²SCAN+rVV10", "program": "our DFT code", "energy_above_hull_meV_per_atom": 191, "magnetic_order": "none"}, "notes_on_the_results": {"notes": ["The basins leave out 5% of the cell, where the density is under 0.001 electrons per bohr³."]}, "run_times": {"this_property": ["Our DFT code, r²SCAN+rVV10 single point with Bader charges (50 atoms, 80 k-points): 54 s on 16 vCPUs (Intel Xeon)."]}}